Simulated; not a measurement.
{"material": "YAu2In", "space_group": "Fm-3m (225)", "method": "Plane-wave PAW DFT in our DFT code, on a perfect, fully ordered crystal, which may really be disordered, or stable only at another pressure or temperature. The main method, r²SCAN, relaxed it at 0 K within its space group, and searched its primitive cell for a lower electronic or magnetic state. Its Fermi surface is in r²SCAN, PBEsol, LAK (the meta-GGA of Lebeda, Aschebrock and Kümmel), HSE06 and r²SCAN with spin–orbit coupling, all from that structure and any moments, with no further search. Spin–orbit coupling is left out unless it's named. The interpolated bands were cut into sheets at a row of energies, for a thermal mean at 295 K, and Chambers's formula was summed over the electrons' semiclassical orbits on them, without magnetic breakdown. Except in any section on phonons, the scattering isn't calculated. Every state is assumed to have either the same mean free path λ or the same relaxation time, whose size then cancels from the weak-field Hall coefficient. In r²SCAN, PBEsol, LAK, HSE06 and r²SCAN with spin–orbit coupling the sheets are the program's coarser ones, since the run with the usual ones failed. The Hall tensors for assumed scattering in r²SCAN, PBEsol, LAK, HSE06 and r²SCAN with spin–orbit coupling, at 295 K, and any bands' parts of them, come instead from further runs, in which our own code summed the weak-field limit of Chambers's formula over the sheets' triangles, with no orbits. Those sheets were cut at the usual accuracy, though in PBEsol, LAK, HSE06 and r²SCAN with spin–orbit coupling without the program's optional refinement.", "definitions": "The Hall tensor R is that of E = (R B) × J, and is negative for electrons. Its mean is a third of its trace. The Hall density is 1/|eR|, from that mean, and counts the carriers only for a single round pocket. ρλ is the resistivity times an equal path, and its mean is that of the mean conductivity. The Hall mobility is the size of the mean R over the mean resistivity, so in an anisotropic metal it mixes directions. It's left out where the anisotropy is extreme, or puts it above the mobility for every choice of axes. The ballistic conductance is per area of the named plane. x lies along a, y in the plane of a and b, and z at right angles to both.", "tests": "Our tests, as shares of a Hall tensor's largest component (or of 0.5e-10 m³/C, if that is more), for assumed scattering: in the main method, finer meshes and sheets moved about 4,000 metals' tensors at 0 K by a median 0.3%, about one in 100 by over 10%, and the worst by 56%. Our own sum over the triangles stands in for the orbits where the usual sheets failed, where ρλ differs over tenfold between directions, or where the tensors at 0 and 295 K lie very far apart. In PBEsol, VASP with BoltzTraP2 repeated 131 cells of up to 8 atoms within a median 2.5% for equal paths and 5% for equal times, though a tenth were over about 20% off, and the worst 73%. The finer settings moved the mean transverse magnetoresistance at 100 T nm by a median 0.3% of itself and up to 20%, where it's over 0.001%. HSE06's k-mesh is twice as coarse as the others', and neither it nor the phonons' meshes were tested.", "lab_check": "Our Hall coefficients missed their lab check, which was fixed beforehand for equal paths. In 15 nonmagnetic compounds at room temperature, two of them silicides and none an aluminide, the main method's differed from the measured ones by a median 59%, with one sign wrong, and 5 of 14 elements' signs were wrong too. For equal times the compounds' differed by 57%, with no sign wrong. With the phonons' own scattering they differed by 39%, with no sign wrong, in the 14 that gave a value. Most of the measurements are of films or were read off figures, and three doubtful ones were left out. Other studies of three of our worst misses, which we looked for only afterwards, differ from those used by up to tenfold and lie nearer to ours, so these figures may overstate our errors up to twofold.", "series": ["Crystals in Fm-3m with 2 Au, 1 In and 1 X in the primitive cell: Hall coefficients", "Crystals in Fm-3m with 1 In, 1 Y and 2 X in the primitive cell: Hall coefficients"], "doubts": ["Some of these results are doubtful; see the notes after them."], "with_the_phonons'_scattering": {"method": "The linearised Boltzmann equation was solved at 295 K, at each functional's own 0 K lattice and without spin–orbit coupling, with harmonic phonons and their couplings from density-functional perturbation theory. It leaves out thermal expansion, anharmonicity, defects and all other scattering. The mean free path is ρλ over the resistivity, averaged over three axes.", "doubts": ["Some of these results are doubtful; see the notes after them."], "by_method": {"r²SCAN": {"Hall_coefficient_1e-10_m3_C": 0.201, "resistivity_uohm_cm": 21.2, "mean_free_path_nm": 5.48, "Hall_mobility_cm2_V_s": 0.95, "cell_lengths_A": [6.951, 6.951, 6.951]}, "PBEsol": {"Hall_coefficient_1e-10_m3_C": 0.384, "resistivity_uohm_cm": 19.6, "mean_free_path_nm": 5.85, "Hall_mobility_cm2_V_s": 2.0, "cell_lengths_A": [6.886, 6.886, 6.886]}, "RPBE": {"Hall_coefficient_1e-10_m3_C": 0.168, "resistivity_uohm_cm": 19.3, "mean_free_path_nm": 6.12, "Hall_mobility_cm2_V_s": 0.87, "cell_lengths_A": [7.08, 7.08, 7.08]}}, "the_resistivity's_lab_check": "This method missed its lab check. At room temperature the main method differed from the measured phonon-limited resistivities of 10 compounds by a factor of 1.6 on average (7 too low). Studies of one compound can differ by 70%. It differed from 16 less certain values, most of which include defects' resistance, by a factor of 1.9 on average (15 too low).", "notes_on_the_results": {"doubts": ["In r²SCAN and RPBE the program puts the Hall tensor's numerical error at over 5%.", "In r²SCAN and PBEsol the program warned that its phonons hadn't converged with their meshes."]}}, "Hall_coefficient_at_295_K_for_assumed_scattering_1e-10_m3_C": {"r²SCAN": {"equal_mean_free_paths": 1.5, "equal_relaxation_times": -0.055}, "PBEsol": {"equal_mean_free_paths": 1.62, "equal_relaxation_times": 0.023}, "LAK": {"equal_mean_free_paths": 1.25, "equal_relaxation_times": -0.198}, "HSE06": {"equal_mean_free_paths": 1.36, "equal_relaxation_times": -0.015}, "r²SCAN with spin–orbit coupling": {"equal_mean_free_paths": -0.517, "equal_relaxation_times": -1.12}}, "its_mean_for_equal_paths": {"sign": "The methods disagree on its sign.", "range_across_methods_1e-10_m3_C": 2.14, "as_percent_of_their_mean_size": 170.0, "equal_times_give_the_opposite_sign_in": ["r²SCAN", "LAK"]}, "from_that_mean": {"PBEsol": {"sign": "as of holes", "Hall_density_1e22_per_cm3": 3.84, "Hall_density_per_atom": 0.807, "Hall_mobility_for_each_nm_of_path_cm2_V_s": 1.41}, "HSE06": {"sign": "as of holes", "Hall_density_1e22_per_cm3": 4.59, "Hall_density_per_atom": 0.964, "Hall_mobility_for_each_nm_of_path_cm2_V_s": 1.1}}, "by_band_in_r²SCAN_for_equal_paths": {"about": "The bands near the Fermi level, upwards in energy, but for those with next to no part. Two that a screw axis sticks together on a face of the zone count as one.", "bands": [{"percent_of_the_conductivity": 0.3, "part_of_the_mean_Hall_coefficient_1e-10_m3_C": 0.347}, {"percent_of_the_conductivity": 59.7, "part_of_the_mean_Hall_coefficient_1e-10_m3_C": 3.2}, {"percent_of_the_conductivity": 40.0, "part_of_the_mean_Hall_coefficient_1e-10_m3_C": -2.05}]}, "magnetoresistance": {"about": "The rise of the resistivity in a field, in % and to no finer than 0.001, for equal paths. It depends only on the field times the path. A mean is over fields and currents along x, y and z. These values have no lab check.", "transverse_mean": {"r²SCAN": {"100 T nm": 1.6, "1000 T nm": 47.0}, "PBEsol": {"100 T nm": 1.6, "1000 T nm": 47.0}, "LAK": {"100 T nm": 1.7, "1000 T nm": 47.0}, "HSE06": {"100 T nm": 1.5, "1000 T nm": 47.0}, "r²SCAN with spin–orbit coupling": {"100 T nm": 1.1, "1000 T nm": 41.0}}, "longitudinal_mean": {"r²SCAN": {"100 T nm": 1.1, "1000 T nm": 17.0}, "PBEsol": {"100 T nm": 1.0, "1000 T nm": 17.0}, "LAK": {"100 T nm": 1.2, "1000 T nm": 18.0}, "HSE06": {"100 T nm": 1.0, "1000 T nm": 16.0}, "r²SCAN with spin–orbit coupling": {"100 T nm": 0.67, "1000 T nm": 19.0}}}, "Fermi_surface": {"r²SCAN": {"rho_lambda_1e-16_ohm_m2": 11.6, "mean_speed_1e5_m_s": 9.69, "ballistic_conductance_1e15_S_m2": {"(001)": 0.635, "(110)": 0.631, "(111)": 0.671}}, "PBEsol": {"rho_lambda_1e-16_ohm_m2": 11.6, "mean_speed_1e5_m_s": 9.18, "ballistic_conductance_1e15_S_m2": {"(001)": 0.64, "(110)": 0.637, "(111)": 0.675}}, "LAK": {"rho_lambda_1e-16_ohm_m2": 11.9, "mean_speed_1e5_m_s": 9.69, "ballistic_conductance_1e15_S_m2": {"(001)": 0.621, "(110)": 0.617, "(111)": 0.657}}, "HSE06": {"rho_lambda_1e-16_ohm_m2": 12.4, "mean_speed_1e5_m_s": 10.5, "ballistic_conductance_1e15_S_m2": {"(001)": 0.595, "(110)": 0.593, "(111)": 0.633}}, "r²SCAN with spin–orbit coupling": {"rho_lambda_1e-16_ohm_m2": 12.1, "mean_speed_1e5_m_s": 9.41, "ballistic_conductance_1e15_S_m2": {"(001)": 0.608, "(110)": 0.608, "(111)": 0.641}}}, "at_0_K": {"Hall_coefficient_1e-10_m3_C": {"r²SCAN": {"equal_mean_free_paths": 0.617, "equal_relaxation_times": -0.253}}, "largest_change_of_a_component_with_finer_meshes_and_sheets_in_r²SCAN": {"equal_mean_free_paths": {"1e-10_m3_C": 0.001, "percent_of_the_largest_component": 0.1}, "equal_relaxation_times": {"1e-10_m3_C": 0.002, "percent_of_the_largest_component": 0.6}}}, "copper_calculated_likewise": {"Hall_coefficient_at_295_K_1e-10_m3_C": {"with_the_phonons'_scattering": {"r²SCAN": -0.399, "PBEsol": -0.389, "RPBE": -0.477}, "equal_mean_free_paths": {"r²SCAN": -0.357, "PBEsol": -0.358, "LAK": -0.35, "HSE06": -0.375}, "equal_relaxation_times": {"r²SCAN": -0.452, "PBEsol": -0.453, "LAK": -0.444, "HSE06": -0.472}}, "transverse_magnetoresistance_at_100_T_nm_percent": {"r²SCAN": 0.027, "PBEsol": 0.027, "LAK": 0.027, "HSE06": 0.028}}, "structure_in_r²SCAN": {"conventional_cell": {"lengths_A": [6.9515, 6.9515, 6.9515], "angles_deg": [90.0, 90.0, 90.0]}, "primitive_vectors_A": [[0.0, 3.4757, 3.4757], [3.4757, 0.0, 3.4757], [3.4757, 3.4757, 0.0]], "fractional_sites": [["Y", 0.0, 0.0, 0.0], ["Au", 0.25, 0.25, 0.25], ["Au", 0.75, 0.75, 0.75], ["In", 0.5, 0.5, 0.5]]}, "notes_on_the_results": {"doubts": ["The mean Hall coefficient's sign depends on the scattering: r²SCAN's for equal paths is the opposite of that for equal times, and so may be wrong."]}, "run_times": ["r²SCAN relaxation of the crystal, with a search for lower electronic states, in our DFT code (4 atoms): 36 s on 32 vCPUs (Intel Xeon).", "r²SCAN Fermi sheets at 295 K, with their orbits in a magnetic field, in our DFT code, in which at least one calculation stopped for want of memory: 200 s on 16 vCPUs (AMD EPYC 9755).", "r²SCAN Fermi sheets at 295 K, with their orbits in a magnetic field, in our DFT code (4 atoms): 63 s on 16 vCPUs (Intel Xeon).", "r²SCAN Fermi sheets at 0 K, with their orbits in a magnetic field, in our DFT code, 2 runs (4 atoms): 41 to 46 s each on 16 vCPUs (Intel Xeon).", "PBEsol Fermi sheets at 295 K, with their orbits in a magnetic field, in our DFT code, in which at least one calculation stopped for want of memory: 32 s on 16 vCPUs (Intel Xeon).", "PBEsol Fermi sheets at 295 K, with their orbits in a magnetic field, in our DFT code (4 atoms): 37 s on 16 vCPUs (AMD EPYC).", "LAK Fermi sheets at 295 K, with their orbits in a magnetic field, in our DFT code, in which at least one calculation stopped for want of memory: 201 s on 16 vCPUs (AMD EPYC).", "LAK Fermi sheets at 295 K, with their orbits in a magnetic field, in our DFT code (4 atoms): 26 s on 16 vCPUs (AMD EPYC).", "HSE06 Fermi sheets at 295 K, with their orbits in a magnetic field, in our DFT code, in which at least one calculation stopped for want of memory: 83 s on 16 vCPUs (Intel Xeon).", "HSE06 Fermi sheets at 295 K, with their orbits in a magnetic field, in our DFT code (4 atoms): 47 s on 16 vCPUs (Intel Xeon).", "r²SCAN with spin–orbit coupling Fermi sheets at 295 K, with their orbits in a magnetic field, in our DFT code, in which at least one calculation stopped for want of memory: 34 s on 16 vCPUs (AMD EPYC 9755).", "r²SCAN with spin–orbit coupling Fermi sheets at 295 K, with their orbits in a magnetic field, in our DFT code (4 atoms): 31 s on 16 vCPUs (Intel Xeon).", "r²SCAN phonons and their Hall coefficient, in our DFT code (4 atoms): 1,435 s on 32 vCPUs (Intel Xeon).", "PBEsol relaxation of the crystal, with a search for lower electronic states, in our DFT code (4 atoms): 14 s on 32 vCPUs (AMD EPYC).", "PBEsol phonons and their Hall coefficient, in our DFT code (4 atoms): 868 s on 32 vCPUs (AMD EPYC).", "RPBE relaxation of the crystal, with a search for lower electronic states, in our DFT code (4 atoms): 52 s on 32 vCPUs (Intel Xeon).", "RPBE phonons and their Hall coefficient, in our DFT code (4 atoms): 459 s on 32 vCPUs (AMD EPYC).", "r²SCAN Fermi sheets at 295 K, for the sum over their triangles, in our DFT code (4 atoms): 294 s on 16 vCPUs (AMD EPYC 9755).", "PBEsol Fermi sheets at 295 K, for the sum over their triangles, in our DFT code (4 atoms): 41 s on 16 vCPUs (AMD EPYC).", "LAK Fermi sheets at 295 K, for the sum over their triangles, in our DFT code (4 atoms): 169 s on 16 vCPUs (Intel Xeon).", "HSE06 Fermi sheets at 295 K, for the sum over their triangles, in our DFT code (4 atoms): 172 s on 16 vCPUs (Intel Xeon).", "r²SCAN with spin–orbit coupling Fermi sheets at 295 K, for the sum over their triangles, in our DFT code (4 atoms): 33 s on 16 vCPUs (Intel Xeon)."]}